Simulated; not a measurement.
{"formula": "C10H9N3O2", "space_group": "P2_1", "property": "band gap", "method": {"name": "HSE06, without phonons or spin–orbit coupling, but for the values that name the coupling", "program": "dft", "known_error": "In our tests on crystals of molecules or rare-gas atoms, HSE06's gap was 2 to 4.6 eV narrower than our G₀W₀'s and 3.8 narrower than one measured band gap, though 0.3 above one edge of absorption."}, "notes": ["Coordinates of k are in the reciprocal axes of the conventional cell."], "structure": {"cell": {"a": 4.134, "b": 18.96, "c": 5.732, "beta": 95.37}, "sites": [["C", "2a", -0.0317, 0.0015, 0.4916], ["C", "2a", 0.0993, 0.3229, 0.7328], ["C", "2a", 0.0598, 0.1128, 0.1873], ["C", "2a", 0.1333, 0.5558, 0.8882], ["C", "2a", 0.0978, 0.8117, 0.942], ["C", "2a", 0.1801, 0.5, 0.7372], ["C", "2a", 0.1623, 0.0582, 0.5669], ["C", "2a", 0.2089, 0.1142, 0.4156], ["C", "2a", 0.3895, 0.4381, 0.818], ["C", "2a", 0.4133, 0.1757, 0.4938], ["H", "2a", 0.0702, 0.4587, 0.388], ["H", "2a", 0.0982, 0.1564, 0.0707], ["H", "2a", 0.1738, 0.3152, 0.5587], ["H", "2a", 0.2503, 0.5555, 0.0654], ["H", "2a", 0.2319, 0.7901, 0.8055], ["H", "2a", 0.274, 0.0602, 0.7451], ["H", "2a", 0.305, 0.7131, 0.2481], ["H", "2a", 0.548, 0.4506, 0.9751], ["H", "2a", 0.5399, 0.4216, 0.681], ["O", "2a", 0.4428, 0.6693, 0.2917], ["O", "2a", 0.4416, 0.2277, 0.3703], ["N", "2a", 0.0718, 0.3708, 0.0816], ["N", "2a", 0.0887, 0.7805, 0.1544], ["N", "2a", 0.1972, 0.3768, 0.8723]], "relaxed_in": "r²SCAN+rVV10", "starting_structure": "a measured one from the Crystallography Open Database"}, "values": {"band_gap_eV": 4.68, "gap_type": "direct", "valence_top_at": "zone-boundary point k = (0, 0, 0.5)", "conduction_bottom_at": "zone-boundary point k = (0, 0, 0.5)", "least_direct_gap_eV": 4.68, "band_gap_with_spin_orbit_eV": 4.68}, "ground_state": {"method": "r²SCAN+rVV10", "program": "dft", "energy_above_hull_meV_per_atom": 220, "band_gap_eV": 3.91, "magnetic_order": "none"}, "notes_on_the_results": {"notes": ["Spin–orbit coupling doesn't change the gap in r²SCAN on this structure, and so is taken not to change HSE06's.", "The remaining notes are on the crystal's structure and ground state.", "Its volume ends 6% smaller than in the measured structure from which it began. The calculation leaves out thermal and zero-point expansion."]}, "run_times": {"this_property": ["HSE06 single point with band energies (48 atoms, 15 k-points, bands at 7 k-points): 77 s on 16 vCPUs (Intel Xeon).", "r²SCAN single point (48 atoms, 20 k-points): 42 s on 4 vCPUs (Intel Xeon).", "r²SCAN single point (48 atoms, 108 k-points): 23 s on 16 vCPUs (Intel Xeon).", "r²SCAN single point with band energies, 2 runs (48 atoms, 20 k-points): 15 s (bands at 30 k-points) and 21 s (bands at 69 k-points) on 16 vCPUs (Intel Xeon).", "r²SCAN+SOC single point with band energies (48 atoms, 20 k-points, with a search for the band edges over many further k-points): 3.2 min on 16 vCPUs (Intel Xeon).", "Together these used 91 vCPU-minutes.", "Of these, the runs added for a study of the band edges with spin–orbit coupling (methods run: r²SCAN, r²SCAN+SOC) used 71 vCPU-minutes.", "A calculation may also rest on runs that weren't added for it."]}}